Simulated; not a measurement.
{"formula": "AlP", "space_group": "F-43m", "property": "phonon-limited carrier mobility", "of": {"carriers": "electrons"}, "method": {"name": "Iterated Boltzmann equation with all phonons and electron–phonon matrix elements in PBEsol at the structure given, dipoles and quadrupoles included, on bands that our own script fitted to HSE06's, without spin–orbit coupling", "program": "ABINIT 10.8.3, and our DFT code for HSE06's bands", "known_error": "It leaves out defects, dopants and two-phonon scattering, and in our tests on ten mobilities it gave 0.7 to 3.2 times the measured value, and typically 1.7 times."}, "notes": ["The remaining notes are on the crystal's structure and ground state.", "The gap in r²SCAN is typically 20 to 30% too narrow, by our tests."], "caution": "Some of these results are doubtful; see the notes after them.", "values": {"drift_mobility_300K_cm2_per_V_s": 610, "weighted_mobility_300K_cm2_per_V_s": 390, "diffusion_coefficient_300K_cm2_per_s": 16, "momentum_relaxation_time_300K_fs": 120, "acoustic_branches_share_of_resistance_to_nearest_5_percent": 20, "conductivity_mass_300K_in_electron_masses": 0.33, "density_of_states_mass_of_all_valleys_300K_in_electron_masses": 0.74, "effective_density_of_states_300K_1e19_per_cm3": 1.6, "modelled_seebeck_coefficient_at_1e18_per_cm3_300K_microvolt_per_K": -400, "modelled_highest_power_factor_300K_microwatt_per_cm_K2": 38, "electronic_permittivity": 7.3, "static_permittivity": 9.5, "highest_phonon_energy_meV": 61}, "structure": {"cell": {"a": 5.479}, "sites": [["Al", "4a", 0, 0, 0], ["P", "4c", 0.25, 0.25, 0.25]], "relaxed_in": "r²SCAN", "starting_structure": "a measured one from the Crystallography Open Database"}, "measured": ["The measured static permittivity is 9.8 (quoted on the web site cleanroom.byu.edu).", "The measured electronic permittivity is 7.54, at 300 K (quoted by Skelton et al., arXiv:2005.00277, 2020).", "A static permittivity can change greatly with temperature where a phonon is soft."], "ground_state": {"method": "r²SCAN", "program": "our DFT code", "energy_above_hull_meV_per_atom": 0, "magnetic_order": "none"}, "notes_on_the_results": {"notes": ["The power factor isn't converged with the carriers' mesh of wavevectors.", "The electrons lie in three valleys at X.", "The permittivities are PBEsol's, with its gap widened by 0.83 eV, as much as HSE06 widens it between PBEsol's edges. 1/ε∞ − 1/ε₀, together with the polar phonons' energy, sets how strongly those of long wavelength scatter. At shorter wavelengths the scattering keeps more of PBEsol's own screening.", "The Seebeck coefficient and the power factor are from a model with these carriers alone, in which the conductivity is a power of the energy, fitted to the Boltzmann equation's solution. The power factor is the highest within the doping that the model covers, at about 10¹⁹ per cm³. The model leaves out scattering by dopants, screening by their carriers, and phonon drag. In our tests on 19 samples of seven crystals, within the doping that it covers, it gave 0.3 to 1.4 times the measured Seebeck coefficients, and typically 0.8 times. It gave 1.2 to 6 times four measured power factors. With a third as many wavevectors the power factor is 34% higher, so it isn't converged and is probably too high.", "With PBEsol's own bands (conductivity mass 0.34 mₑ) and electronic permittivity (8.4), the mobility would be about the same. With a third as many wavevectors for the carriers, the mobility is 13% higher, so a finer mesh would probably lower it further."]}, "run_times": {"this_property": ["ABINIT, PBEsol search for band valleys with its ground state (2 atoms): 26 s on 32 vCPUs (AMD EPYC).", "ABINIT, PBEsol DFPT electron–phonon coupling with its ground state and iterative Boltzmann mobilities (2 atoms, 4×4×4 q-mesh, k-meshes up to 60×60×60 near the band edge): 2.8 min on 32 vCPUs (AMD EPYC)."]}}